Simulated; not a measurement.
{"formula": "CsRbTiBr6", "space_group": "P312", "property": "spin–orbit splittings at the band edges", "method": {"name": "r²SCAN with spin–orbit coupling", "program": "dft", "known_error": "In our tests on 11 semiconductors with no atom heavier than tellurium, r²SCAN's split-off energies were typically 5% under the measured ones (in Carrier and Wei, arXiv:cond-mat/0403409), while its gaps are usually too narrow, and its spin splittings have had only one test against measurement (Sakano et al., arXiv:1205.3005)."}, "notes": ["The bands, and so the gap, were made self-consistent with spin–orbit coupling, with no atom moved.", "Coordinates of k are in the reciprocal axes of the conventional cell.", "The remaining notes are on the crystal's structure and ground state.", "The gap of a halide in r²SCAN+rVV10 is typically 25 to 35% too narrow, by our tests."], "caution": "Some of these results are doubtful; see the notes after them.", "values": {"r²SCAN_gap_without_the_coupling_eV": 1.99, "r²SCAN_gap_with_the_coupling_eV": 1.92, "valence_top_at": "near k = (0.67, −0.33, 0.29)", "conduction_bottom_at": "Γ", "valence_spin_splitting_meV": 34, "conduction_spin_splitting_meV": 0, "conduction_spin_splitting_coefficient_α_eV_Å": "under 0.05"}, "structure": {"cell": {"a": 8.048, "c": 6.534}, "sites": [["Cs", "1a", 0, 0, 0], ["Rb", "1d", "1/3", "2/3", 0.5], ["Ti", "1f", "2/3", "1/3", 0.5], ["Br", "6l", 0.4148, 0.0774, 0.7249]], "relaxed_in": "r²SCAN+rVV10", "starting_structure": "a calculated one from the Alexandria database"}, "ground_state": {"method": "r²SCAN+rVV10", "program": "dft", "energy_above_hull_meV_per_atom": 129, "magnetic_order": "none"}, "notes_on_the_results": {"notes": ["Without the coupling, the conduction edge at Γ has three levels within 154 meV. With it, the second pair of levels there lies 137 meV higher than the first, and the third 182 meV higher. The closest fit to one threefold level has a split-off energy of 60 meV, with the reverse of the coupling's sign in p orbitals. That doesn't count as a value, since unrelated levels can fit an energy so far under their spread by chance.", "Without the coupling, the valence edge isn't a threefold level that lies clear of the other bands, so it gets no split-off energy.", "Spins at the valence edge: the band's two branches lie 34 meV apart, with their spins along [0 0 1]. The edge is a valley away from the k-points at which time reversal makes them meet, so it has no linear coefficient. Of such points the band comes nearest to the edge at Γ, 7.7 meV lower, near which its branches part by 2αk, with α of 0.13 eV Å along [0 0 1] and next to nothing across it.", "Spins at the conduction edge: the band's two branches lie within 1 meV of each other. Near Γ they have no splitting that is linear in k, or one with a coefficient under 0.05 eV Å."]}, "run_times": {"this_property": ["r²SCAN single point, 2 runs (9 atoms): 12 s (36 k-points) and 23 s (150 k-points) on 4 vCPUs (Intel Xeon).", "r²SCAN single point with band energies, 2 runs (9 atoms, 36 k-points): 15 s (bands at 15 k-points) and 28 s (bands at 44 k-points) on 4 vCPUs (Intel Xeon).", "r²SCAN+SOC single point with band energies (9 atoms, 36 k-points, with a search for the band edges over many further k-points): 42 s on 16 vCPUs (Intel Xeon).", "Together these used 16 vCPU-minutes."]}}